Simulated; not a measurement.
{"formula": "Ba4MgSi2N6", "space_group": "Fddd", "property": "point defect", "of": {"defect": "Mg on Ba's site", "site": ["Ba", "16g", 0.125, 0.125, 0.2938]}, "method": {"name": "r²SCAN supercell at one k-point, searched from several starting structures in PBEsol, relaxed in VASP, given its energies by single points in our DFT code, corrected for its size, and set against HSE06's band edges", "program": "VASP 6.6.1 for the supercells' structures, with our DFT code for their energies, our DFT code for the band edges and the permittivity, and pydefect 0.10.1 for the correction", "known_error": "This sort of defect wasn't checked systematically, but donors' levels deeper than 0.1 eV were 0.4 eV from measured ones on average, and anion vacancies' 0.6 eV; formation energies were 0.5 eV off for Schottky and Frenkel pairs, nearly all in halides, and a like calculation of neutral oxygen vacancies was 0.8 eV off. All those tests but the oxygen vacancies' had VASP's energies for the supercells, and not our DFT code's. The cells weren't relaxed again in our DFT code, which would usually change the energies only slightly."}, "notes": ["N₂ is taken as no richer than at 1000 K and 1 bar, and all else is at 0 K.", "An electron that might trap itself beside it wasn't sought. Only the nearest neighbours are listed, so longer bonds may be left out. HSE06 often makes so wide a gap too narrow, by a few tenths of an eV or, in the widest, by over 2 eV, so levels may lie further from one edge or both than is given, and one just inside the true gap may be missed. The edges' error also passes into the formation energies of charged states, and of those with a shallow or localised carrier.", "The remaining notes are on the crystal's structure and ground state.", "The gap in r²SCAN is typically 20 to 30% too narrow, by our tests."], "caution": "Some of these results are doubtful; see the notes after them.", "values": {"host_band_gap_eV": 2.56, "stable_charges": [0], "further_charges_may_be_stable": true, "transition_levels": [], "formation_energy_with_fermi_level_at_valence_band_top_eV": {"0": 1.15}, "formation_energy_with_fermi_level_in_mid_gap_eV": 1.15, "growth_for_these_energies": {"favours_the_defect": "most", "chemical_potentials_from_elements_at_0_K_eV": {"Mg": -0.88, "Ba": -0.52}, "in_equilibrium_with": ["solid BaSiN₂ from the Materials Project", "solid BaMg₃SiN₄ (structure by analogy)"]}, "opposite_growth": {"chemical_potentials_from_elements_at_0_K_eV": {"Mg": -1.15, "Ba": -0.39}, "in_equilibrium_with": ["N₂ gas at 1000 K and 1 bar", "solid BaSiN₂ from the Materials Project", "solid Ba₁₂N₇ from our own calculations"], "adds_to_formation_energy_eV": 0.4}}, "structure": {"origin_choice": 2, "cell": {"a": 7.89, "b": 11.363, "c": 20.414}, "sites": [["Ba", "16g", 0.125, 0.125, 0.2938], ["Ba", "16g", 0.125, 0.125, 0.4749], ["Mg", "8a", 0.125, 0.125, 0.125], ["Si", "16e", 0.4671, 0.125, 0.125], ["N", "16f", 0.125, 0.5099, 0.125], ["N", "32h", 0.0855, 0.3705, 0.4431]], "relaxed_in": "r²SCAN", "starting_structure": "a calculated one from the Materials Project"}, "ground_state": {"method": "r²SCAN", "program": "our DFT code", "energy_above_hull_meV_per_atom": 0, "magnetic_order": "none"}, "notes_on_the_results": {"notes": ["Charges from +2 to −2 were calculated, in a supercell of 78 atoms whose images lie 11.4 Å apart. There, at one mean-value k-point, away from Γ, VASP relaxed 17 defect structures with PBEsol, and then, with r²SCAN, the best at each charge that the defect held. A relaxation stops, often at its first step in the second functional, once it is predicted to gain under 4 meV more in the first or 8 meV in the second, and that gain is counted. One that runs out of steps may have up to 50 meV left. The size correction (after Kumagai and Oba) uses a static permittivity of 19 to 26 by axis. Of two sites it is on the one that is lowest at a charge of 0, by 0.68 eV in PBEsol. Its other charges were started only there, and on another site its levels may differ.", "Aligned by the mean electrostatic potential, HSE06's valence-band top lies 0.51 eV below r²SCAN's, and its conduction-band bottom 0.16 eV above r²SCAN's, whose gap is 1.89 eV with the supercell's settings. Unless it is said below, a deep level stays put while those edges move, so its depth changes by that edge's shift.", "The formation energies and levels are from single points in our DFT code with r²SCAN, at the same k-point, on the structures that VASP relaxed: the perfect cell's and the defect's at charges of +2 and 0, and also as the trapped hole distorts it. The elements' energies are our DFT code's too, as the chemical potentials are. The structures, the spins and the orbitals that decide which states count are VASP's. So are r²SCAN's own gap and band edges above.", "At a charge of 0, it has 4 N at 2.12 to 2.27 Å, where Ba had 6 N at 2.64 to 3.00 Å (of which 2 N are now 3.69 Å away), and lies 0.7 Å off the site, and 2 N atoms have moved 0.8 Å towards the defect's site. At a charge of +1 the defect has the localised hole. 28% of its orbital is on one N, with 39% in all on four more N nearby. The first N's 2 bonds to Si, of 1.79 Å, lengthen by 0.01 Å, and its 4 bonds to Ba, of 2.78 to 3.32 Å, lengthen by between 0.02 and 0.17 Å.", "At a charge of +2 it or the atoms near it can rearrange, but the best such structure that was found misses being stable by 0.76 eV where it comes nearest: it has 4 N at 2.11 to 3.13 Å, where Ba had 6 N at 2.64 to 3.00 Å (of which 2 N are now 3.13 to 3.80 Å away), and lies 0.5 Å off the site, and 3 N atoms have moved 0.8 to 0.9 Å off their sites.", "These further numbers aren't settled. The distortion that traps the hole costs 0.52 eV, so that its light would peak at 1.93 eV.", "At a charge of +1 no opposite charge draws the hole, and the perfect crystal may trap one about as deeply, as it did in about half of our other such cases. So that charge's energy and levels aren't settled. Whether a charge more positive than 0 is stable isn't known, since that turns on an energy that this method can't give.", "These numbers aren't settled, and are only for information. With the Fermi level at the valence-band top, the formation energy came out at 1.80 eV at a charge of +2 and 1.04 eV at +1. A localised carrier's energy is from an orbital of the distorted cell without it, and moves with its band edge from r²SCAN to HSE06. Counted from the valence-band top, the runs put the level (+1/0) at 0.11 eV."]}, "run_times": {"this_property": ["Our DFT code, r²SCAN single point, 5 runs: from 19 s (26 atoms, 24 k-points) to 46 s (78 atoms, 1 k-point) on 4 vCPUs, summing to 2.0 min.", "Our DFT code, HSE06 single point with band energies (26 atoms, 24 k-points, bands at 3 k-points): 3.1 min on 16 vCPUs (AMD EPYC).", "Our DFT code, r²SCAN single point with band energies (26 atoms, 63 k-points, bands at 4 k-points): 8 s on 16 vCPUs (AMD EPYC).", "Our DFT code, r²SCAN single point with band energies (26 atoms, 63 k-points, bands at 13 k-points): 1.9 min on 4 vCPUs (Intel Xeon).", "Our DFT code, r²SCAN DFPT Γ-point phonons, permittivity and Born charges with their ground state (26 atoms, 45 k-points, further k-points of its own for the field's response): 74 s on 16 vCPUs (AMD EPYC).", "pydefect, finite-size charge corrections, 21 runs: 2 to 8 s each on 4 vCPUs, summing to 61 s.", "Its runs, timed or not, include those on the perfect crystal, and any on an element, but not those behind its hull of competing phases."]}}